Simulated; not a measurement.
{"film": "amorphous In–Ga–Zn oxide (In:Ga:Zn = 1:2:1)", "defect": "one added H", "method": "Plane-wave PAW DFT in VASP 6.6.1, with the potentials In_d, Ga_d_GW, Zn, O and H, at 450 eV, in a periodic amorphous cell of about 72 metal atoms, made self-consistent at the one k-point (¼, ¼, ¼). Each run begins with a rough one in PBEsol, which in a charged cell gives a BRMIX warning, as it starts from neutral atoms. Every run is a single point at a structure that r²SCAN relaxed in our DFT code, in a cell that a learned potential had quenched. A defect's structure is a minimum from a search about one site. It needn't be the lowest there, nor its charge the stable one. The cell has one defect for about 100 O, and a uniform background cancels any charge. Its O are matched to the perfect film's by the least movement, which also names any vacant site, and a distance from the defect is from the nearest of that site and its H. r²SCAN and LAK are meta-GGAs, and HSE06 is a screened hybrid. A shift is a core electron's binding energy, as XPS sees it, less its element's mean in the perfect cell. An initial-state shift has no hole, and is that of the depth of r²SCAN's 1s level, for the metals too. A shift with the hole comes from the cost in total energy of taking an electron from one atom's O 1s, In 3d, Ga 2p or Zn 2p shell and out of the cell, while the valence electrons relax, without spin, and the atoms and the other core electrons are held. That cost less the 1s level's depth is set against its mean over eight O, or two atoms of that metal, drawn at random from the perfect cell, and the difference is added to the initial-state shift. A defect's cell is aligned with the perfect one on the levels of the half of the atoms that lie furthest from the defect. The atoms described are any hydroxyl's O, the nearest metal to any H on metal and, where electrons are trapped, the nearby metal or pair of metals whose spheres gain most s electrons in r²SCAN. Beside an H, those must also match the metals that hold the electrons in our DFT code. If that leaves no O or no metal, the most changed one is added, which is that within 4 Å whose 1s level the defect moves most, up or down. In, Ga and Zn count as bonded to O within 2.65, 2.35 and 2.5 Å, and to H within 2.45, 2.2 and 2.25, and H to O within 1.3.", "film's_making": "The film is modelled by 8 cubic, periodic and stoichiometric cells of 171 atoms, with no surface and no hydrogen of their own. A learned potential cooled each from a melt, at 10 K/ps from 1,900 to 700 K, at no pressure. r²SCAN relaxed the cells to zero pressure, though a cube keeps a shear stress of about 1 GPa, and aged them: it put a vacancy (neutral, and +2) or a proton at each O, or a hydride beside each metal atom, relaxed, undid that and relaxed again, and kept any form that was over 0.04 eV lower with no O–O or metal–metal bond. A wider search can still find lower ones. A sputtered or ALD film isn't made so, and its structure may differ.", "known_errors": "An initial-state shift can have the wrong sign beside a defect: in our first 450 or so defects, r²SCAN's hole added 0.4 to 1.0 eV at a hydroxyl, and took 0.3 to 1.0 eV from a metal with trapped electrons, 0.2 ± 0.1 from a hydride's metal and 0.1 ± 0.2 from an O beside a vacancy. Beside a charged defect that was alone, with no free carriers, the shifts would be roughly 0.2 eV higher for each positive charge and lower for each negative one, which can be 100% of them, and that isn't added. The few drawn atoms leave the zero of the shifts with a hole unsure by about 0.04 eV, or 8% of a shift of 0.5 eV. In five defects' cells, a cutoff of 600 eV or four k-points moved r²SCAN's shifts by at most 0.01 eV, or 2% of their mean size. Between gases, such shifts were within about 5% of those of PySCF with all electrons, though each metal had only two or three gases. No larger cell was tried, and no second code has repeated a film.", "lab_check": "Against hydroxyls' measured O 1s shifts in eight crystalline hydroxides and oxyhydroxides, r²SCAN's were 14% (0.16 eV) off on average, mostly too small, which passes our bar of 25%. LAK's and HSE06's were 12% off. In amorphous InGaZnO₄, ZnGa₂O₄ and ZnAl₂O₄, seven separations of O 1s from a metal's line, less the same in that metal's own oxide, were 92% (0.23 eV) off in r²SCAN, which misses that bar, though the sources themselves scatter by 0.1 to 0.3 eV. The shifts of metal–metal bonds in GaSe and InSe had the right sign and were 33% too small, but are too few for a test. No shift at a vacancy or a hydride was checked.", "series": "XPS shifts: added H atoms in amorphous In–Ga–Zn oxide (In:Ga:Zn = 1:2:1)", "cell": {"name": "cell 5, site 151", "atoms_with_no_defect": "In18 Ga36 Zn18 O99", "side_Å": 13.03, "film's_density_g/cm³": 5.66}, "charge": "−1", "hydrogen_is": "a hydroxyl", "atoms_within_4_Å_of_the_defect_or_described_below,_by_their_numbers_in_this_cell,_xyz_in_Å": "H 171: 0.00 0.00 0.00; O 89: -0.79 0.27 -0.49; O 133: 1.24 1.38 1.25; Ga 36: -1.57 1.72 0.42; Ga 51: -1.98 -1.37 -0.75; O 112: -0.53 -2.52 -0.81; O 118: -1.47 1.26 2.24; O 98: 2.53 0.27 -1.54; O 90: 2.73 -1.15 0.80; In 17: 1.02 0.62 -2.88; O 117: -2.52 -1.58 1.00; O 165: -0.49 3.22 0.08; Ga 45: 2.90 0.51 1.43; O 151: -0.50 -0.68 -3.17; Ga 30: 1.34 3.01 0.46; Ga 37: 2.94 -1.59 -1.04; In 6: 0.58 1.16 3.28; O 121: -0.22 -0.85 3.51; O 106: -3.23 1.61 -0.39; Zn 67: 0.17 -2.60 -2.59; In 7: -2.36 -0.74 2.97; O 150: 2.05 -2.10 -2.67; In 3: -3.82 -1.53 -2.73", "about_this_form": ["Its H is bonded as at charge +1, and metals nearby trap the two further electrons. Except in Ga-rich films with no In, such forms nearly always lie over their site's form at +1 in HSE06, even with the Fermi level at the conduction edge.", "The film doesn't go back once this defect is undone, so its changes include a lasting rearrangement."], "atoms": [{"line": "O 1s of atom 89", "is": "a hydroxyl's O", "neighbours_(and_how_many_O_each_metal_has)": "Ga at 1.88 Å (4 O), Ga at 2.04 Å (3 O); H at 0.972 Å", "from_the_defect_Å": 0.97, "in_the_perfect_film": "Ga at 1.80 Å (4 O), Ga at 1.85 Å (4 O), In at 2.35 Å (5 O)", "moved_from_there_Å": 0.22, "initial-state_shift_in_r²SCAN_eV": 1.18, "of_which_the_change_from_the_perfect_film_eV": 1.09, "shift_with_the_hole_eV": {"r²SCAN": 1.87, "LAK": 1.98, "HSE06": 1.89}}, {"line": "In 3d of atom 3", "is": "a metal with a share of the trapped electrons", "neighbours": "O at 2.08, 2.17, 2.29 and 2.38 Å; nearest metal Ga at 2.71 Å", "from_the_defect_Å": 4.93, "in_the_perfect_film": "O at 2.01, 2.09, 2.14, 2.16 and 2.19 Å; nearest metal Ga at 3.11 Å", "moved_from_there_Å": 0.71, "s_electrons_gained_in_r²SCAN": 0.12, "initial-state_shift_in_r²SCAN_eV": 0.15, "of_which_the_change_from_the_perfect_film_eV": 0.42, "shift_with_the_hole_eV": {"r²SCAN": -0.26, "LAK": -0.29, "HSE06": -0.28}}, {"line": "Ga 2p of atom 51", "is": "a metal with a share of the trapped electrons", "neighbours": "O at 1.84, 1.85 and 2.04 Å; nearest metal In at 2.71 Å", "from_the_defect_Å": 2.52, "in_the_perfect_film": "O at 1.81, 1.83, 1.85 and 1.94 Å; nearest metal Zn at 2.94 Å", "moved_from_there_Å": 0.72, "s_electrons_gained_in_r²SCAN": 0.09, "initial-state_shift_in_r²SCAN_eV": -0.03, "of_which_the_change_from_the_perfect_film_eV": -0.13, "shift_with_the_hole_eV": {"r²SCAN": -0.47, "LAK": -0.5, "HSE06": -0.51}}], "other_atoms_within_4_Å": {"columns": "the atom (and its neighbours), its distance from the defect in Å, its initial-state shift in r²SCAN, and the change in that from the perfect film, in eV", "rows": ["O 133 (InGa2) 2.23 0.34 0.13", "Ga 36 (4 O) 2.37 0.84 0.29", "O 112 (InGaZn) 2.70 -0.42 -0.02", "O 118 (In2Ga2) 2.96 0.61 -0.19", "O 98 (In2Ga) 2.97 0.00 0.17", "O 90 (Ga2Zn) 3.07 -0.42 0.05", "In 17 (4 O, was 5 O) 3.11 0.30 -0.10", "O 117 (InGaZn) 3.14 -0.57 -0.79", "O 165 (Ga3) 3.26 1.00 0.11", "Ga 45 (4 O) 3.27 -0.16 0.07", "O 151 (InGaZn, was InGa2) 3.28 -0.28 -0.64", "Ga 30 (4 O) 3.33 0.29 0.14", "Ga 37 (5 O) 3.50 -0.32 0.12", "In 6 (6 O) 3.53 0.41 -0.07", "O 121 (In2Ga) 3.62 -0.27 -0.16", "O 106 (Ga2Zn) 3.63 0.56 0.12", "Zn 67 (4 O) 3.67 -0.45 -0.24", "In 7 (6 O, was 5 O) 3.86 -0.25 -0.39", "O 150 (Ga2Zn) 3.97 -0.16 -0.02"]}, "initial-state_shifts_in_r²SCAN_of_the_cell's_98_O_other_than_a_hydroxyl's": {"mean_change_from_the_perfect_film_of_the_11_within_4_Å_eV": -0.11, "greatest_eV": {"here": 1.05, "at_the_same_sites_in_the_perfect_film": 1.03}, "number_over_+0.8_eV": {"here": 2, "at_the_same_sites_in_the_perfect_film": 4}}, "rough_addition_to_the_shifts_beside_the_defect_if_it_were_alone,_with_no_background_or_free_carriers,_as_a_point_charge_in_the_film's_calculated_static_permittivity_eV": -0.22, "mean_seconds_for_one_hole_on_16_vCPUs,_with_the_last_two_starting_from_r²SCAN's_orbitals": {"the start in PBEsol": 643, "r²SCAN": 697, "LAK": 587, "HSE06": 2993}, "run_times": ["r²SCAN ground state, with core levels and field gradients, in VASP, 2 runs (171 to 172 atoms): 551 to 860 s each on 16 vCPUs (AMD EPYC).", "single points with a core hole in r²SCAN, then LAK, then HSE06, in VASP, 3 runs (172 atoms): 3,223 to 7,176 s each on 16 vCPUs (AMD EPYC).", "LAK ground state, with core levels and field gradients, in VASP (172 atoms): 1,140 s on 16 vCPUs (AMD EPYC).", "HSE06 ground state, with core levels and field gradients, in VASP (172 atoms): 2,810 s on 16 vCPUs (Intel Xeon)."]}